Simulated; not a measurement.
{"formula": "La4Ag2InAl", "space_group": "R-3m", "property": "magnetic moments under pressure", "method": {"name": "r²SCAN, from cells of slightly less and more volume with the shape and atoms relaxed, at 0 K", "program": "dft", "known_error": "In our tests of r²SCAN on three strongly magnetic metals, the net moment's fall with pressure was within 12% of the measured one in two of them, but three times too small in YFe₂, and in 29 crystals whose d ln m/d ln V was 1 or more, another meta-GGA found no magnetic order in half, and typically differed by a factor of two in the rest."}, "caution": "The crystal's structure or ground state is in some doubt; see the notes after the results.", "values": {"log_moment_slope_with_log_volume": -3.31, "hydrostatic_bulk_modulus_GPa": 50.2}, "structure": {"cell": {"a": 5.476, "c": 26.84}, "sites": [["La", "6c", 0, 0, 0.1282], ["La", "6c", 0, 0, 0.3781], ["Ag", "6c", 0, 0, 0.2525], ["In", "3a", 0, 0, 0], ["Al", "3b", 0, 0, 0.5]], "relaxed_in": "r²SCAN", "starting_structure": "a calculated one from the Alexandria database"}, "ground_state": {"method": "r²SCAN", "program": "dft", "energy_above_hull_meV_per_atom": 38, "magnetic_order": "ferromagnetic", "kind_of_order_is_decided_in_this_method": false}, "notes_on_the_results": {"notes": ["With 2% less and more volume (steps of 0.02 in ln V), and the shape and atoms relaxed, in the same magnetic order, the pressure changes by +1.04 and −0.97 GPa, which is a bulk modulus of 50.2 GPa. Each 1% of volume changes a by 0.33% and c by 0.34%.", "The integral of the spin density's size, which is 0.10 μB per atom, changes by +6.64% when squeezed and by −6.60% when stretched, so d ln m/d ln V is −3.31. The net moment changes by +0.053 and −0.052 μB per formula unit.", "The remaining notes are on the crystal's structure and ground state.", "The magnetic order is undecided, since the lowest states are too close to rank with confidence. DFT often gives a metal weak moments that the real one lacks, so this one's may not be real."]}, "run_times": {"this_property": ["r²SCAN relaxation in a fixed cell, 5 runs (8 atoms, 500 k-points, spin-polarised): from 10 s (1 step) to 56 s (4 steps) on 16 vCPUs, summing to 3.6 min."]}}